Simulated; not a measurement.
{"material": "ZrO2 with Lu on 3.12% of the cation sites and Nb on 3.12% of the cation sites, stress-free", "series": ["Fluorite oxides with 1 Lu on cation sites and 1 Nb on cation sites, in a cell of 32 formula units, stress-free: the host changes", "ZrO2 with 1 X on cation sites and 1 Nb on cation sites, in a cell of 32 formula units, stress-free: the element X changes", "ZrO2 with n Lu on cation sites and n Nb on cation sites, in a cell of 32 formula units, stress-free: the number n changes"], "method": "Plane-wave PAW DFT in our DFT code, with static nuclei, in a neutral periodic cell of 32 formula units, Zr30LuNbO64. Structures were searched with the learned potential PET-MAD, which also proposed the steps, and relaxed on r²SCAN+rVV10's forces at the k-point (¼, ¼, ¼). Values in r²SCAN, PBEsol and LDA are each relaxed again in that functional, on its own lattice, and HSE06's are single points on the r²SCAN+rVV10 structures. Energies, gaps and charges are taken on four k-points that include Γ, after a search for lower electronic states, which also tries spin in the main method, and in the others if the gap is narrow. A gap is between the last filled and the first empty level there, a defect's included. The smooth cutoff is centred at 570 eV, or 510 eV in HSE06. The cell's edges are free and its angles held. The polar phase's long axis is a, its polar and spacer layers alternate along b, and its polar axis is c. Space groups are those of the pure oxides. The starting state was tested for a plateau by relaxing its atoms further, towards 0.001 eV/Å, and then its cell if they moved, and any fall of over 0.5 meV per formula unit was kept. The reversed states and any minimum on a route weren't tested so. The cations are in one fixed quasi-random arrangement. Coordinations are Hoppe's effective ones, with their weighted bond lengths. The dopants' and vacancies' sites aren't searched again in the reversed state, so it can differ in energy. Uniform reversal is a climbing elastic band on which the rows of anions along c are held in step, as is the ions' net shift along a and b. The atoms are otherwise free. A barrier is its top over the starting state. That top wasn't tested for a second unstable direction, so a lower way may lie beside it. The polarisation is half the charge that a reversal moves along c, by Berry phases. Those phases, and the images' and the reversed state's energies, are at (¼, ¼, ¼). The steepest slope is the field along c at which the band's own path would run downhill throughout. Nothing is relaxed in a field, so it only estimates the intrinsic coercive field. Real films switch by nuclei and moving walls, at lower fields. The free path holds no atoms, and its barrier depends on the cell's size. It was searched with PET-MAD, on which its way between the saddles rests. The other methods have only the saddle that is highest in the main one.", "known_errors": ["The checks against measurements give mean differences, for r²SCAN+rVV10 unless another method is named. Our marks were set beforehand. A value's is in brackets, and changes between compositions or stresses have to be within 50% of their size, with 80% going the right way.", "The polarisation by the tetragonal route, against spontaneous ones inferred from Y-doped HfO2 films: 12% off on 3 values (mark 20%). This met our marks.", "That polarisation, against √3 times the remanent one of (111) HfO2 films with Ce, Y or Zr: 2.1 times as large on 5 values (mark 20%); the changes are 46% off; 2 of 2 go the right way. This missed our marks. A remanent value counts only the part of a film that is polar and switches.", "The steepest slope of a uniform reversal's energy against its polarisation, on the route where it's least, against the coercive fields along c of (111) HfO2 films with Ce, Y or Zr: 7.7 times as large on 5 values (mark 50%). This missed our marks. Films switch by nuclei and moving walls.", "Barriers have no measured values. Other dopants weren't checked, nor the effects of vacancies or strain.", "VASP's r²SCAN+rVV10 differs by 4% on 22 barriers (of 74 meV per formula unit on average).", "In undoped crystals, on 24 barriers (of 106 meV per formula unit on average), the differences from the RPA are 5% for r²SCAN+rVV10, 7% for r²SCAN, 5% for PBEsol, 9% for LDA and 12% for HSE06.", "The free path is searched twice, the second time harder, and the lower sound one is kept. ", "Our DFT code warns that the Berry phases' mesh is coarse, but 2×2×4 k-points changed 15 polarisations by 0.3% at most.", "Another quasi-random arrangement of the dopants changed 48 uniform barriers by 11% on average, and 37 meV per formula unit at most."], "doubts": ["Some of these results are doubtful; see the notes after them."], "starting_state": {"r²SCAN+rVV10": {"a_b_c_A": [5.272, 5.06, 5.084], "volume_per_cation_site_A3": 33.9, "by_element": {"Lu": {"coordination": 6.8, "bond_A": 2.231, "bader_charge_e": 2.22}, "Zr": {"coordination": 6.7, "bond_A": 2.146, "bader_charge_e": 2.69}, "Nb": {"coordination": 6.4, "bond_A": 2.043, "bader_charge_e": 2.88}, "O": {"coordination": 3.4, "bond_A": 2.142, "bader_charge_e": -1.34}}, "mean_anion_shifts_from_fluorite_A": {"tetragonal_along_a": 0.358, "polar_along_c": 0.287, "antipolar_along_c": 0.28}}, "gap_eV": {"r²SCAN+rVV10": 3.56, "HSE06": 4.66}}, "uniform_reversal": {"by the tetragonal structure": {"motion": "The threefold oxygens go back through their fluorite sites, and the same layers end polar.", "barrier_meV_per_formula_unit": {"r²SCAN+rVV10": 39.2, "r²SCAN": 37.4, "PBEsol": 39.1, "LDA": 37.4, "HSE06": 37.1}, "polarisation_uC_per_cm2": {"r²SCAN+rVV10": 53.6, "r²SCAN": 51.5, "PBEsol": 54.3, "LDA": 56.5}, "steepest_slope_as_a_field_there_and_back_MV_per_cm": {"r²SCAN+rVV10": [10.4, 10.4], "r²SCAN": [9.9, 9.7], "PBEsol": [10.4, 10.4], "LDA": [10.8, 10.9]}, "reversed_state's_energy_meV_per_formula_unit": {"r²SCAN+rVV10": -1.3, "r²SCAN": -1.3, "PBEsol": -1.1, "LDA": -1.0}, "r²SCAN+rVV10": {"tetragonal_minimum": "yes", "anions'_mean_travel_against_the_cations_A": 0.575, "effective_charge_of_an_anion_over_that_travel_e": -1.97, "images": {"charge_switched_uC_per_cm2": [0.0, 7.5, 14.6, 21.7, 28.6, 40.1, 53.6, 67.1, 78.3, 85.3, 92.5, 99.6, 107.1], "energy_meV_per_formula_unit": [0.0, 6.8, 21.6, 34.9, 39.2, 30.9, 22.6, 30.6, 38.4, 33.9, 20.3, 5.6, -1.3], "largest_force_left_eV_per_A": 0.05}}, "top": {"r²SCAN+rVV10": {"a_b_c_A": [5.247, 5.089, 5.096], "volume_per_cation_site_A3": 34.02, "by_element": {"Lu": {"coordination": 6.9, "bond_A": 2.244, "bader_charge_e": 2.23}, "Zr": {"coordination": 6.3, "bond_A": 2.136, "bader_charge_e": 2.69}, "Nb": {"coordination": 5.0, "bond_A": 1.971, "bader_charge_e": 2.86}, "O": {"coordination": 3.1, "bond_A": 2.132, "bader_charge_e": -1.34}}, "mean_anion_shifts_from_fluorite_A": {"tetragonal_along_a": 0.308, "polar_along_c": 0.126, "antipolar_along_c": 0.094}}, "gap_eV": {"r²SCAN+rVV10": 3.72, "HSE06": 4.85}}}, "with the layers changing roles": {"motion": "The spacer layers turn polar as the polar ones turn into spacers. Halfway is the Pbcn structure, or the tetragonal one where the antipolar shift vanishes.", "barrier_meV_per_formula_unit": {"r²SCAN+rVV10": 103.9, "r²SCAN": 73.6, "PBEsol": 102.5, "HSE06": 53.3}, "HSE06_along_the_band": {"about": "The r²SCAN+rVV10 top is image 6, where the start is 0. HSE06 was run on each inner image whose r²SCAN+rVV10 energy over the start is positive and exceeds 80% of HSE06's at that top, and its highest counts as its top. Its own path wasn't relaxed.", "energy_by_image_meV_per_formula_unit": {"2": 29.5, "3": 49.7, "4": 52.9, "5": 43.3, "6": 36.6, "7": 42.6, "8": 53.3, "9": 50.6, "10": 29.7}}, "another_way": "In r²SCAN+rVV10 this band keeps an antipolar shift halfway, as the Pbcn structure does. A second band to the same state, begun by the tetragonal structure, has a barrier of 39.7 meV per formula unit. So this route's other values aren't for the lowest way to that state.", "polarisation_uC_per_cm2": {"r²SCAN+rVV10": 53.5, "r²SCAN": 51.5, "PBEsol": 54.3, "LDA": 56.5}, "steepest_slope_as_a_field_there_and_back_MV_per_cm": {"r²SCAN+rVV10": [15.6, 15.8], "r²SCAN": [12.6, 12.7], "PBEsol": [15.2, 15.2]}, "reversed_state's_energy_meV_per_formula_unit": {"r²SCAN+rVV10": 0.1, "r²SCAN": 0.1, "PBEsol": 0.0, "LDA": 0.0}, "no_field": "In LDA the band takes another way, or is too irregular for one.", "antipolar_shift_near_halfway_A": {"r²SCAN+rVV10": 0.36, "r²SCAN": 0.38, "PBEsol": 0.36, "LDA": 0.0}, "r²SCAN+rVV10": {"anions'_mean_travel_against_the_cations_A": 0.574, "effective_charge_of_an_anion_over_that_travel_e": -1.97, "images": {"charge_switched_uC_per_cm2": [0.0, 11.0, 23.5, 34.7, 44.1, 53.0, 53.4, 53.7, 62.8, 72.5, 83.8, 96.2, 107.1], "energy_meV_per_formula_unit": [0.0, 12.5, 47.5, 82.1, 100.1, 103.6, 104.0, 103.6, 100.8, 82.7, 47.3, 12.4, 0.1], "largest_force_left_eV_per_A": 0.04}}, "top": {"r²SCAN+rVV10": {"a_b_c_A": [5.672, 4.998, 5.203], "volume_per_cation_site_A3": 36.87, "by_element": {"Lu": {"coordination": 5.8, "bond_A": 2.189, "bader_charge_e": 2.23}, "Zr": {"coordination": 5.7, "bond_A": 2.094, "bader_charge_e": 2.7}, "Nb": {"coordination": 5.6, "bond_A": 1.983, "bader_charge_e": 2.9}, "O": {"coordination": 2.9, "bond_A": 2.092, "bader_charge_e": -1.35}}, "mean_anion_shifts_from_fluorite_A": {"tetragonal_along_a": 0.555, "polar_along_c": 0.001, "antipolar_along_c": 0.358}}, "gap_eV": {"r²SCAN+rVV10": 4.11, "HSE06": 5.23}}}, "across the cation planes": {"motion": "The threefold oxygens go on through a plane of cations, by the Pbcm structure. That moves charge the opposite way to the other two routes.", "barrier_meV_per_formula_unit": {"r²SCAN+rVV10": 129.1, "r²SCAN": 142.1, "PBEsol": 134.3, "LDA": 130.7, "HSE06": 162.8}, "polarisation_uC_per_cm2": {"r²SCAN+rVV10": 66.6, "r²SCAN": 68.0, "PBEsol": 66.3, "LDA": 66.1}, "steepest_slope_as_a_field_there_and_back_MV_per_cm": {"r²SCAN+rVV10": [13.8, 13.9], "r²SCAN": [14.7, 14.8], "PBEsol": [14.6, 14.8], "LDA": [14.5, 14.6]}, "reversed_state's_energy_meV_per_formula_unit": {"r²SCAN+rVV10": 0.1, "r²SCAN": 0.2, "PBEsol": 0.1, "LDA": 0.1}, "r²SCAN+rVV10": {"anions'_mean_travel_against_the_cations_A": 0.697, "effective_charge_of_an_anion_over_that_travel_e": -2.02, "images": {"charge_switched_uC_per_cm2": [0.0, 8.6, 19.0, 32.4, 48.7, 66.7, 84.3, 100.4, 114.0, 124.5, 133.2], "energy_meV_per_formula_unit": [0.0, 7.9, 31.9, 70.7, 111.3, 128.9, 111.9, 72.1, 32.6, 8.1, 0.1], "largest_force_left_eV_per_A": 0.05}}, "top": {"r²SCAN+rVV10": {"a_b_c_A": [5.297, 5.009, 4.982], "volume_per_cation_site_A3": 33.05, "by_element": {"Lu": {"coordination": 6.4, "bond_A": 2.225, "bader_charge_e": 2.21}, "Zr": {"coordination": 6.1, "bond_A": 2.127, "bader_charge_e": 2.68}, "Nb": {"coordination": 5.7, "bond_A": 2.002, "bader_charge_e": 2.86}, "O": {"coordination": 3.0, "bond_A": 2.11, "bader_charge_e": -1.33}}, "mean_anion_shifts_from_fluorite_A": {"tetragonal_along_a": 0.371, "polar_along_c": 0.623, "antipolar_along_c": 0.623}}, "gap_eV": {"r²SCAN+rVV10": 3.74, "HSE06": 4.8}}}}, "easiest_uniform_route": {"r²SCAN+rVV10": "by the tetragonal structure or with the layers changing roles (within 2 meV)", "note": "r²SCAN+rVV10 counts the second band with the layers changing roles. The other methods have only the first bands."}, "lowest_free_path_found": {"search": "PET-MAD relaxed 14 paths, towards 3 reversed states. The one that was kept, by its r²SCAN+rVV10 top, began as the route by the tetragonal structure, taken as a moving front. It has 2 high summits in PET-MAD, of which r²SCAN+rVV10 refined 2. No path began from the second, lower band with the layers changing roles, which might have led to a lower one.", "barrier_meV_per_formula_unit": {"r²SCAN+rVV10": 35.1, "r²SCAN": 34.3, "PBEsol": 34.5, "LDA": 30.8, "HSE06": 33.7}, "r²SCAN+rVV10": {"barrier_eV_per_cell": 1.12, "barrier_over_the_lowest_uniform_one": 0.9, "rows_of_oxygen_at_the_top": {"under a fifth of the way": 2, "on their way": 6, "over four fifths of the way": 0}}, "top": {"r²SCAN+rVV10": {"a_b_c_A": [5.239, 5.089, 5.094], "volume_per_cation_site_A3": 33.95, "by_element": {"Lu": {"coordination": 7.3, "bond_A": 2.262, "bader_charge_e": 2.23}, "Zr": {"coordination": 6.4, "bond_A": 2.141, "bader_charge_e": 2.69}, "Nb": {"coordination": 5.4, "bond_A": 1.993, "bader_charge_e": 2.87}, "O": {"coordination": 3.2, "bond_A": 2.138, "bader_charge_e": -1.34}}, "mean_anion_shifts_from_fluorite_A": {"tetragonal_along_a": 0.304, "polar_along_c": 0.125, "antipolar_along_c": 0.091}}, "gap_eV": {"r²SCAN+rVV10": 3.81, "HSE06": 4.92}}}, "changes": {"from": "ZrO2, stress-free", "the barrier to uniform reversal by the tetragonal structure, in meV per formula unit": {"r²SCAN+rVV10": -3.0, "r²SCAN": -3.4, "PBEsol": -2.4, "LDA": -1.6, "HSE06": -4.0, "methods_agree_on_the_sign": "too close to tell"}, "the barrier to uniform reversal with the layers changing roles, in meV per formula unit": {"r²SCAN+rVV10": -5.2, "r²SCAN": -5.6, "PBEsol": -5.5, "HSE06": -6.2, "methods_agree_on_the_sign": "yes among these, but there is no value in LDA", "note": "The other case's record lists a doubt on this."}, "the barrier to uniform reversal across the cation planes, in meV per formula unit": {"r²SCAN+rVV10": 0.0, "r²SCAN": -0.3, "PBEsol": -0.5, "LDA": 0.0, "HSE06": -1.0, "methods_agree_on_the_sign": "too close to tell"}, "the barrier on the lowest free path found, in meV per formula unit": {"r²SCAN+rVV10": -7.1, "r²SCAN": -6.5, "PBEsol": -7.1, "LDA": -7.5, "HSE06": -7.2, "methods_agree_on_the_sign": "yes", "note": "The two paths differ in kind, as only one has its rows in step at its top."}, "the polarisation that reverses by the tetragonal structure, in μC/cm²": {"r²SCAN+rVV10": -0.1, "r²SCAN": -0.2, "PBEsol": -0.2, "LDA": 0.1, "methods_agree_on_the_sign": "too close to tell"}, "the polarisation that reverses across the cation planes, in μC/cm²": {"r²SCAN+rVV10": 0.1, "r²SCAN": 0.2, "PBEsol": 0.1, "LDA": 0.0, "methods_agree_on_the_sign": "too close to tell"}}, "r²SCAN+rVV10_structure_at_the_top_by_the_tetragonal_structure": {"cell_A": [[10.494, 0.0, 0.0], [0.0, 10.178, 0.0], [0.0, 0.0, 10.192]], "fractional_positions": {"Lu": "0.0050 0.0021 0.0132", "Zr": "0.0081 0.0052 0.5114; 0.9909 0.2471 0.2595; 0.9973 0.2469 0.7612; 0.0027 0.5021 0.0109; 0.0047 0.5054 0.5128; 0.9926 0.7498 0.2628; 0.9944 0.7499 0.7647; 0.2414 0.0045 0.2587; 0.2427 0.0011 0.7601; 0.2545 0.2428 0.0053; 0.2586 0.2462 0.5109; 0.2433 0.5023 0.7603; 0.2578 0.7498 0.0108; 0.2556 0.7453 0.5095; 0.5051 0.0031 0.0114; 0.5074 0.0004 0.5097; 0.4955 0.2453 0.2627; 0.4944 0.2451 0.7611; 0.5081 0.5053 0.0080; 0.5095 0.4990 0.5114; 0.4957 0.7474 0.2578; 0.4919 0.7460 0.7581; 0.7438 0.0066 0.2594; 0.7457 0.0010 0.7637; 0.7568 0.2458 0.0094; 0.7590 0.2466 0.5138; 0.7423 0.5050 0.2606; 0.7449 0.5033 0.7613; 0.7580 0.7501 0.0098; 0.7559 0.7490 0.5120", "Nb": "0.2411 0.5026 0.2573", "O": "0.1447 0.1367 0.1419; 0.1041 0.1393 0.3907; 0.1490 0.1295 0.6369; 0.1115 0.1383 0.8864; 0.0847 0.3931 0.1602; 0.1713 0.3963 0.3988; 0.0929 0.3826 0.6471; 0.1601 0.3899 0.9052; 0.1533 0.6261 0.1450; 0.1016 0.6364 0.3920; 0.1471 0.6313 0.6412; 0.1022 0.6344 0.8952; 0.0983 0.8788 0.1597; 0.1656 0.8940 0.4113; 0.0874 0.8877 0.6568; 0.1608 0.8835 0.9019; 0.3936 0.1254 0.1356; 0.3546 0.1120 0.3884; 0.3980 0.1172 0.6368; 0.3558 0.1137 0.8873; 0.3280 0.3699 0.1646; 0.4172 0.3526 0.4145; 0.3396 0.3602 0.6603; 0.4115 0.3579 0.9126; 0.3966 0.6194 0.1354; 0.3454 0.6075 0.3796; 0.3966 0.6169 0.6320; 0.3534 0.6164 0.8855; 0.3442 0.8674 0.1556; 0.4147 0.8509 0.4118; 0.3374 0.8591 0.6579; 0.4112 0.8587 0.9084; 0.6428 0.1352 0.1390; 0.6044 0.1312 0.3884; 0.6483 0.1307 0.6394; 0.6035 0.1338 0.8903; 0.5811 0.3925 0.1603; 0.6652 0.3870 0.4069; 0.5907 0.3860 0.6575; 0.6614 0.3903 0.9081; 0.6469 0.6345 0.1378; 0.5995 0.6303 0.3875; 0.6469 0.6306 0.6378; 0.6039 0.6351 0.8871; 0.5905 0.8900 0.1572; 0.6624 0.8877 0.4052; 0.5887 0.8858 0.6558; 0.6578 0.8907 0.9084; 0.8882 0.1235 0.1424; 0.8542 0.1165 0.3914; 0.8995 0.1198 0.6391; 0.8532 0.1210 0.8856; 0.8360 0.3675 0.1532; 0.9158 0.3621 0.4073; 0.8415 0.3650 0.6555; 0.9118 0.3615 0.9052; 0.8985 0.6211 0.1397; 0.8506 0.6171 0.3908; 0.8977 0.6189 0.6413; 0.8524 0.6139 0.8920; 0.8406 0.8649 0.1572; 0.9135 0.8617 0.4087; 0.8384 0.8639 0.6545; 0.9016 0.8596 0.9005"}}, "notes_on_the_results": {"doubts": ["In LDA the band with the layers changing roles settled on another way than in r²SCAN+rVV10, so its top (37.3 meV per formula unit) isn't counted as this route's barrier.", "In r²SCAN+rVV10 the band with the layers changing roles turns sharply at its highest image, which thus wasn't climbing when the band ended. So that barrier is only that image's height, and may be no saddle's."]}, "run_times": ["tighter r²SCAN+rVV10 relaxations of the phases in our DFT code, 12 runs (96 atoms): 42 to 523 s each on 8 vCPUs (AMD EPYC, Intel Xeon).", "one route's r²SCAN+rVV10 relaxations and elastic bands in our DFT code, with starts and steps from PET-MAD, 4 runs (96 atoms): 507 to 996 s each on 8 vCPUs (AMD EPYC, Intel Xeon).", "a search for paths with PET-MAD, and its r²SCAN+rVV10 saddles in our DFT code, 2 runs (96 atoms): 1,201 to 1,939 s each on 16 vCPUs (AMD EPYC).", "r²SCAN+rVV10 single points in our DFT code, with a search for lower electronic states and Bader charges (96 atoms): 845 s on 16 vCPUs (AMD EPYC).", "the phases, bands and saddle relaxed again in r²SCAN, in our DFT code, with steps from PET-MAD (96 atoms): 992 s on 8 vCPUs (AMD EPYC).", "tighter r²SCAN relaxations of the phases in our DFT code (96 atoms): 155 s on 8 vCPUs (AMD EPYC).", "r²SCAN single points in our DFT code, with a search for lower electronic states (96 atoms): 390 s on 16 vCPUs (AMD EPYC).", "the phases, bands and saddle relaxed again in PBEsol, in our DFT code, with steps from PET-MAD (96 atoms): 1,253 s on 8 vCPUs (AMD EPYC).", "tighter PBEsol relaxations of the phases in our DFT code (96 atoms): 385 s on 8 vCPUs (Intel Xeon).", "PBEsol single points in our DFT code, with a search for lower electronic states (96 atoms): 103 s on 16 vCPUs (AMD EPYC).", "the phases, bands and saddle relaxed again in LDA, in our DFT code, with steps from PET-MAD (96 atoms): 1,292 s on 8 vCPUs (AMD EPYC).", "tighter LDA relaxations of the phases in our DFT code (96 atoms): 327 s on 8 vCPUs (Intel Xeon).", "LDA single points in our DFT code, with a search for lower electronic states (96 atoms): 88 s on 16 vCPUs (AMD EPYC).", "HSE06 single points in our DFT code, with a search for lower electronic states (96 atoms): 59 s on one H200.", "r²SCAN+rVV10 single points in our DFT code, with a search for lower electronic states and Berry phases (96 atoms): 1,215 s on 16 vCPUs (AMD EPYC).", "r²SCAN single points in our DFT code, with a search for lower electronic states and Berry phases (96 atoms): 936 s on 16 vCPUs (AMD EPYC).", "PBEsol single points in our DFT code, with a search for lower electronic states and Berry phases (96 atoms): 345 s on 16 vCPUs (AMD EPYC).", "LDA single points in our DFT code, with a search for lower electronic states and Berry phases (96 atoms): 337 s on 16 vCPUs (AMD EPYC).", "r²SCAN+rVV10 single points in our DFT code, with a search for lower electronic states, 3 runs (96 atoms): 58 to 113 s each on 16 vCPUs (AMD EPYC).", "HSE06 single points in our DFT code, with a search for lower electronic states (96 atoms): 71 s on one H100."]}